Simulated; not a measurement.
{"formula": "LaZnBiO", "space_group": "P4/nmm", "property": "orbital make-up of the electronic states", "method": {"name": "r²SCAN, with Löwdin's projections of the states", "program": "our DFT code", "known_error": "In our tests on 61 crystals, our DFT code and VASP agreed within 0.05 eV on a centre and 1 point on a share nine times in ten, but another choice of orbitals often changes a share by 10 to 60% of itself, and typically moves a centre by 0.1 eV, or by 0.3 for an early metal's d and 0.7 for a metal's p."}, "notes": ["Our DFT code projects the states on free atoms' orbitals, made orthogonal by Löwdin's method, and our own script averages over energy, so counts and shares are approximate.", "A shell's centre is the mean energy of the middle 80% of its filled states, over all its element's atoms, and its marks are the means around their 10% and 90% points. Its count includes its share of the bonds, so a formally empty shell has one too.", "What a shell has below the lowest energy that is counted, as in the 2s bands of N, O and F, is left out, so its count can be short.", "In our tests against measurement (in arXiv:1505.05245 and arXiv:2007.11150), r²SCAN put the d states of Zn and Cd 1.6 to 3.2 eV too high.", "Energies are from the valence-band top, and states are counted down to −12 eV, or −17 for Zn 3d and Bi 6s. A shell may have gaps between its marks, so its centre is a mean and needn't be a level. Weight in a distant band can pull a mark far out, and the centre too.", "The shares of the highest filled and the lowest empty state are means over any states that are degenerate with them. Those within 0.3 eV can differ, since a flatter band nearby can outweigh that state.", "The d shell of La is wide enough to take in part of the neighbours' states, so its weight in the filled states can be too high.", "The f shell of La is empty in the free atom, so its count is mixed in from other states, and its weight in the filled states depends much on the projection.", "r²SCAN puts the empty f levels of La too low, so their share of the lowest empty states can be too high.", "These states are calculated without spin–orbit coupling, which would split Bi 6p, and could mix or swap the make-up of the band edges.", "The remaining notes are on the crystal's structure and ground state.", "Without spin–orbit coupling, the gap in r²SCAN of a compound of Pb, Bi or Po can be far wider than the real one, as it is in PbTe and Bi₂Te₃.", "With spin–orbit coupling a gap in r²SCAN is usually too narrow, so it needn't be nearer the real one than the gap without."], "caution": "Some of these results are doubtful; see the notes after them.", "values": {"filled_shells": {"La 5d": {"electrons_per_atom": 1.3, "centre_eV": -4.63, "lower_mark_eV": -6.9, "upper_mark_eV": -1.8}, "La 4f": {"electrons_per_atom": 0.2, "centre_eV": -3.69, "lower_mark_eV": -5.2, "upper_mark_eV": -1.1}, "Zn 3d": {"electrons_per_atom": 10.0, "centre_eV": -7.9, "lower_mark_eV": -8.1, "upper_mark_eV": -7.7}, "Bi 6s": {"electrons_per_atom": 1.8, "centre_eV": -11.38, "lower_mark_eV": -12.1, "upper_mark_eV": -7.5}, "Bi 6p": {"electrons_per_atom": 4.3, "centre_eV": -2.74, "lower_mark_eV": -5.5, "upper_mark_eV": -1.0}, "O 2p": {"electrons_per_atom": 4.7, "centre_eV": -4.7, "lower_mark_eV": -5.4, "upper_mark_eV": -3.8}}, "shares_within_0.3_eV_of_the_valence_band_top_percent": {"Bi 6p": 79, "La 5d": 9, "La 4f": 4, "O 2p": 3, "Zn 3d": 2, "the rest": 3}, "shares_within_0.3_eV_of_the_conduction_band_bottom_percent": {"La 5d": 7, "La 4f": 5, "Bi 6p": 4, "Zn 3d": 1, "the rest": 84}, "shares_of_the_highest_filled_state_percent": {"Bi 6p": 81, "La 5d": 8, "O 2p": 4, "La 4f": 2, "Zn 3d": 2, "the rest": 2}, "shares_of_the_lowest_empty_state_percent": {"La 5d": 8, "La 4f": 5, "Zn 3d": 1, "the rest": 86}}, "structure": {"origin_choice": 2, "cell": {"a": 4.274, "c": 9.781}, "sites": [["La", "2c", 0.25, 0.25, 0.3839], ["Zn", "2a", 0.75, 0.25, 0], ["Bi", "2c", 0.25, 0.25, 0.8168], ["O", "2b", 0.75, 0.25, 0.5]], "relaxed_in": "r²SCAN", "starting_structure": "a calculated one from the Alexandria database"}, "ground_state": {"method": "r²SCAN", "program": "our DFT code", "energy_above_hull_meV_per_atom": 7, "magnetic_order": "none"}, "notes_on_the_results": {"notes": ["The rest of the states lies in shells that aren't named, such as most elements' outer s, or in no orbital, as between the atoms. At the conduction-band bottom it is so large that the named shells are a poor description. Most metals' empty p shells aren't projected on, so their neighbours' counts and shares take in part of that weight."]}, "run_times": {"this_property": ["Our DFT code, r²SCAN single point with density of states (8 atoms, 147 k-points, 1,014-point k-mesh for the density of states): 10 s on 16 vCPUs (AMD EPYC)."]}}